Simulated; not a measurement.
{"material": "amorphous La₀.₇Ga₀.₃O₁.₅ on GaN", "family": "amorphous insulators on GaN and silicon carbide", "design": {"channel": "GaN", "host": "La", "guest": "Ga", "share": 0.3, "nitrogen": 0}, "what": "one periodic stack of amorphous La₀.₇Ga₀.₃O₁.₅ and GaN(0001), with two interfaces", "formula": "Ga132La28H18N120O69", "method": "Quenched from the melt with the learned potential PET-MAD, and partly relaxed in r²SCAN with the channel's inner planes held. The barriers use this stack's line-up, HSE06 edges for the channel, and dielectric-dependent PBE0 edges for the vibrating glass. The channel is two mirrored halves, whose backs are capped with hydrogen and face each other across a gap.", "check_against_measurements": {"summary": "Barriers for holes were compared with 18 photoemission values from three groups, mostly of simple oxides on GaN. A change of insulator within one group's values was 0.63 eV off, against 1.03 eV for predicting no change, but among the metal oxides alone it was hardly better than predicting no change. Barriers for electrons failed the same check (1.6 eV off, no better than no change), and oxynitrides, the interface's own dipole and the other properties are unchecked.", "properties": {"barrier for holes": {"bar": "missed, with an error in a change of 0.63 eV, where 0.5 was allowed and predicting no change gives 1.03", "least_change_taken_as_resolved": "0.65 eV"}}, "failed": {"barrier for electrons": "an error in a change of 1.63 eV, against a bar of 0.50 and 1.60 for predicting no change"}}, "known_limit": "Against 12 measured cases on GaN and SiC, ten of this method's conduction edges were within about 0.8 eV, as often high as low. MgO's was about 3 eV too low, and that of an oxide of Al and Ti 1.5 eV too high. So a change in the barrier for electrons between insulators was no better than predicting none.", "caveats": ["By our own rule, a cell is partly crystallised if its cations' strongest Bragg peak is over half a perfect crystal's. Glassy ones have 0.15 to 0.4 of it, and some lie between.", "The hybrid's gaps of these glasses can miss those of real films by about 2 eV either way. Silica's is 9.9 eV against a measured 8.9 (Afanas'ev and Stesmans, 2000), and MgO's barriers on GaN are 2.3 eV for holes and 0.1 for electrons, against a measured 1.2 and 2.8 (Supardan and colleagues, 2019)."], "against_photoemission": "This very pair wasn't compared. In the check's La₂O₃ on GaN, the barrier for holes is 0.97 eV below one group's measured value. This design may miss by another amount.", "quench_ps": 13.8, "partly_crystallised": false, "strongest_bragg_peak_of_the_cations": 0.305, "barriers_ev": {"electrons": 1.365, "holes": 0.787}, "r2scan_gap_at_one_k_point_ev": 2.315, "largest_force_left_ev_angstrom": 0.057, "structure_from_learned_potential": {"lattice_angstrom": [[9.567, 5.524, 0.0], [-9.567, 5.524, 0.0], [0.0, 0.0, 46.779]], "sites_fractional": [["Ga", 0.9975, 0.5056, 0.5982], ["Ga", 0.1649, 0.8335, 0.6009], ["Ga", 0.998, 0.9992, 0.5985], ["Ga", 0.1675, 0.3412, 0.6004], ["Ga", 0.3357, 0.6692, 0.6001], ["Ga", 0.3315, 0.1657, 0.5906], ["Ga", 0.4947, 0.4989, 0.602], ["Ga", 0.665, 0.8384, 0.6019], ["Ga", 0.4975, 0.0088, 0.5996], ["Ga", 0.6674, 0.3341, 0.5989], ["Ga", 0.8284, 0.6702, 0.5996], ["Ga", 0.8331, 0.1694, 0.5985], ["N", 0.1677, 0.6694, 0.5866], ["N", 0.3266, 0.9972, 0.584], ["N", 0.1649, 0.1709, 0.5866], ["N", 0.3328, 0.5017, 0.5857], ["N", 0.5009, 0.841, 0.5868], ["N", 0.4995, 0.3342, 0.5856], ["N", 0.6596, 0.6683, 0.5873], ["N", 0.8331, 0.0021, 0.586], ["N", 0.6683, 0.1696, 0.5854], ["N", 0.8306, 0.5041, 0.5853], ["N", 0.9988, 0.8336, 0.586], ["N", 0.9994, 0.3374, 0.5859], ["Ga", 0.1674, 0.6672, 0.5446], ["Ga", 0.3325, 0.9972, 0.5427], ["Ga", 0.1642, 0.1674, 0.5434], ["Ga", 0.3337, 0.5005, 0.5445], ["Ga", 0.5006, 0.8342, 0.5449], ["Ga", 0.5024, 0.3362, 0.5434], ["Ga", 0.6654, 0.6672, 0.5451], ["Ga", 0.8322, 0.9995, 0.5443], ["Ga", 0.6669, 0.1668, 0.5439], ["Ga", 0.8333, 0.5009, 0.5439], ["Ga", 0.0001, 0.8327, 0.5443], ["Ga", 0.9999, 0.334, 0.5442], ["N", 0.0, 0.5, 0.5306], ["N", 0.1667, 0.8333, 0.5306], ["N", 0.0, 0.0, 0.5306], ["N", 0.1667, 0.3333, 0.5306], ["N", 0.3333, 0.6667, 0.5306], ["N", 0.3333, 0.1667, 0.5306], ["N", 0.5, 0.5, 0.5306], ["N", 0.6667, 0.8333, 0.5306], ["N", 0.5, 0.0, 0.5306], ["N", 0.6667, 0.3333, 0.5306], ["N", 0.8333, 0.6667, 0.5306], ["N", 0.8333, 0.1667, 0.5306], ["Ga", 0.0, 0.5, 0.4887], ["Ga", 0.1667, 0.8333, 0.4887], ["Ga", 0.0, 0.0, 0.4887], ["Ga", 0.1667, 0.3333, 0.4887], ["Ga", 0.3333, 0.6667, 0.4887], ["Ga", 0.3333, 0.1667, 0.4887], ["Ga", 0.5, 0.5, 0.4887], ["Ga", 0.6667, 0.8333, 0.4887], ["Ga", 0.5, 0.0, 0.4887], ["Ga", 0.6667, 0.3333, 0.4887], ["Ga", 0.8333, 0.6667, 0.4887], ["Ga", 0.8333, 0.1667, 0.4887], ["N", 0.1667, 0.6667, 0.4751], ["N", 0.3333, 1.0, 0.4751], ["N", 0.1667, 0.1667, 0.4751], ["N", 0.3333, 0.5, 0.4751], ["N", 0.5, 0.8333, 0.4751], ["N", 0.5, 0.3333, 0.4751], ["N", 0.6667, 0.6667, 0.4751], ["N", 0.8333, 1.0, 0.4751], ["N", 0.6667, 0.1667, 0.4751], ["N", 0.8333, 0.5, 0.4751], ["N", 0.0, 0.8333, 0.4751], ["N", 1.0, 0.3333, 0.4751], ["Ga", 0.1667, 0.6667, 0.4332], ["Ga", 0.3333, 1.0, 0.4332], ["Ga", 0.1667, 0.1667, 0.4332], ["Ga", 0.3333, 0.5, 0.4332], ["Ga", 0.5, 0.8333, 0.4332], ["Ga", 0.5, 0.3333, 0.4332], ["Ga", 0.6667, 0.6667, 0.4332], ["Ga", 0.8333, 1.0, 0.4332], ["Ga", 0.6667, 0.1667, 0.4332], ["Ga", 0.8333, 0.5, 0.4332], ["Ga", 0.0, 0.8333, 0.4332], ["Ga", 1.0, 0.3333, 0.4332], ["N", 0.0, 0.5, 0.4195], ["N", 0.1667, 0.8333, 0.4195], ["N", 0.0, 0.0, 0.4195], ["N", 0.1667, 0.3333, 0.4195], ["N", 0.3333, 0.6667, 0.4195], ["N", 0.3333, 0.1667, 0.4195], ["N", 0.5, 0.5, 0.4195], ["N", 0.6667, 0.8333, 0.4195], ["N", 0.5, 0.0, 0.4195], ["N", 0.6667, 0.3333, 0.4195], ["N", 0.8333, 0.6667, 0.4195], ["N", 0.8333, 0.1667, 0.4195], ["Ga", 0.0, 0.5, 0.3777], ["Ga", 0.1667, 0.8333, 0.3777], ["Ga", 0.0, 0.0, 0.3777], ["Ga", 0.1667, 0.3333, 0.3777], ["Ga", 0.3333, 0.6667, 0.3777], ["Ga", 0.3333, 0.1667, 0.3777], ["Ga", 0.5, 0.5, 0.3777], ["Ga", 0.6667, 0.8333, 0.3777], ["Ga", 0.5, 0.0, 0.3777], ["Ga", 0.6667, 0.3333, 0.3777], ["Ga", 0.8333, 0.6667, 0.3777], ["Ga", 0.8333, 0.1667, 0.3777], ["N", 0.1667, 0.6667, 0.364], ["N", 0.3333, 1.0, 0.364], ["N", 0.1667, 0.1667, 0.364], ["N", 0.3333, 0.5, 0.364], ["N", 0.5, 0.8333, 0.364], ["N", 0.5, 0.3333, 0.364], ["N", 0.6667, 0.6667, 0.364], ["N", 0.8333, 1.0, 0.364], ["N", 0.6667, 0.1667, 0.364], ["N", 0.8333, 0.5, 0.364], ["N", 0.0, 0.8333, 0.364], ["N", 1.0, 0.3333, 0.364], ["H", 0.3333, 1.0, 0.3422], ["H", 0.1667, 0.1667, 0.3422], ["H", 0.3333, 0.5, 0.3422], ["H", 0.5, 0.8333, 0.3422], ["H", 0.6667, 0.6667, 0.3422], ["H", 0.6667, 0.1667, 0.3422], ["H", 0.8333, 0.5, 0.3422], ["H", 0.0, 0.8333, 0.3422], ["H", 1.0, 0.3333, 0.3422], ["Ga", 0.9928, 0.4938, 0.9982], ["Ga", 0.177, 0.8291, 0.0007], ["Ga", 0.0036, 0.9921, 0.997], ["Ga", 0.1648, 0.3306, 0.9995], ["Ga", 0.3383, 0.6572, 0.001], ["Ga", 0.3315, 0.1639, 0.999], ["Ga", 0.4999, 0.4935, 0.0023], ["Ga", 0.6665, 0.8299, 0.0011], ["Ga", 0.5042, 0.9996, 0.9993], ["Ga", 0.6664, 0.3275, 0.0095], ["Ga", 0.829, 0.6611, 0.0005], ["Ga", 0.8378, 0.161, 0.998], ["N", 0.1661, 0.6566, 0.0128], ["N", 0.337, 0.0002, 0.0133], ["N", 0.1645, 0.1618, 0.0127], ["N", 0.3333, 0.4907, 0.015], ["N", 0.5006, 0.8323, 0.0139], ["N", 0.4982, 0.3259, 0.0151], ["N", 0.6657, 0.6632, 0.0147], ["N", 0.838, 0.995, 0.0127], ["N", 0.6723, 0.1629, 0.0142], ["N", 0.8315, 0.4979, 0.0148], ["N", 0.0033, 0.8247, 0.0124], ["N", 0.9976, 0.331, 0.013], ["Ga", 0.1664, 0.6649, 0.0551], ["Ga", 0.334, 0.0005, 0.0553], ["Ga", 0.1658, 0.1658, 0.0547], ["Ga", 0.3325, 0.4986, 0.0561], ["Ga", 0.5, 0.8332, 0.0555], ["Ga", 0.4975, 0.3322, 0.057], ["Ga", 0.6668, 0.6667, 0.0561], ["Ga", 0.835, 0.9997, 0.0548], ["Ga", 0.6677, 0.1634, 0.0565], ["Ga", 0.8358, 0.5022, 0.0568], ["Ga", 0.0009, 0.8332, 0.0549], ["Ga", 0.9997, 0.3331, 0.0548], ["N", 0.0, 0.5, 0.0692], ["N", 0.1667, 0.8333, 0.0692], ["N", 0.0, 0.0, 0.0692], ["N", 0.1667, 0.3333, 0.0692], ["N", 0.3333, 0.6667, 0.0692], ["N", 0.3333, 0.1667, 0.0692], ["N", 0.5, 0.5, 0.0692], ["N", 0.6667, 0.8333, 0.0692], ["N", 0.5, 0.0, 0.0692], ["N", 0.6667, 0.3333, 0.0692], ["N", 0.8333, 0.6667, 0.0692], ["N", 0.8333, 0.1667, 0.0692], ["Ga", 0.0, 0.5, 0.111], ["Ga", 0.1667, 0.8333, 0.111], ["Ga", 0.0, 0.0, 0.111], ["Ga", 0.1667, 0.3333, 0.111], ["Ga", 0.3333, 0.6667, 0.111], ["Ga", 0.3333, 0.1667, 0.111], ["Ga", 0.5, 0.5, 0.111], ["Ga", 0.6667, 0.8333, 0.111], ["Ga", 0.5, 0.0, 0.111], ["Ga", 0.6667, 0.3333, 0.111], ["Ga", 0.8333, 0.6667, 0.111], ["Ga", 0.8333, 0.1667, 0.111], ["N", 0.1667, 0.6667, 0.1247], ["N", 0.3333, 1.0, 0.1247], ["N", 0.1667, 0.1667, 0.1247], ["N", 0.3333, 0.5, 0.1247], ["N", 0.5, 0.8333, 0.1247], ["N", 0.5, 0.3333, 0.1247], ["N", 0.6667, 0.6667, 0.1247], ["N", 0.8333, 1.0, 0.1247], ["N", 0.6667, 0.1667, 0.1247], ["N", 0.8333, 0.5, 0.1247], ["N", 0.0, 0.8333, 0.1247], ["N", 1.0, 0.3333, 0.1247], ["Ga", 0.1667, 0.6667, 0.1666], ["Ga", 0.3333, 1.0, 0.1666], ["Ga", 0.1667, 0.1667, 0.1666], ["Ga", 0.3333, 0.5, 0.1666], ["Ga", 0.5, 0.8333, 0.1666], ["Ga", 0.5, 0.3333, 0.1666], ["Ga", 0.6667, 0.6667, 0.1666], ["Ga", 0.8333, 1.0, 0.1666], ["Ga", 0.6667, 0.1667, 0.1666], ["Ga", 0.8333, 0.5, 0.1666], ["Ga", 0.0, 0.8333, 0.1666], ["Ga", 1.0, 0.3333, 0.1666], ["N", 0.0, 0.5, 0.1802], ["N", 0.1667, 0.8333, 0.1802], ["N", 0.0, 0.0, 0.1802], ["N", 0.1667, 0.3333, 0.1802], ["N", 0.3333, 0.6667, 0.1802], ["N", 0.3333, 0.1667, 0.1802], ["N", 0.5, 0.5, 0.1802], ["N", 0.6667, 0.8333, 0.1802], ["N", 0.5, 0.0, 0.1802], ["N", 0.6667, 0.3333, 0.1802], ["N", 0.8333, 0.6667, 0.1802], ["N", 0.8333, 0.1667, 0.1802], ["Ga", 0.0, 0.5, 0.2221], ["Ga", 0.1667, 0.8333, 0.2221], ["Ga", 0.0, 0.0, 0.2221], ["Ga", 0.1667, 0.3333, 0.2221], ["Ga", 0.3333, 0.6667, 0.2221], ["Ga", 0.3333, 0.1667, 0.2221], ["Ga", 0.5, 0.5, 0.2221], ["Ga", 0.6667, 0.8333, 0.2221], ["Ga", 0.5, 0.0, 0.2221], ["Ga", 0.6667, 0.3333, 0.2221], ["Ga", 0.8333, 0.6667, 0.2221], ["Ga", 0.8333, 0.1667, 0.2221], ["N", 0.1667, 0.6667, 0.2358], ["N", 0.3333, 1.0, 0.2358], ["N", 0.1667, 0.1667, 0.2358], ["N", 0.3333, 0.5, 0.2358], ["N", 0.5, 0.8333, 0.2358], ["N", 0.5, 0.3333, 0.2358], ["N", 0.6667, 0.6667, 0.2358], ["N", 0.8333, 1.0, 0.2358], ["N", 0.6667, 0.1667, 0.2358], ["N", 0.8333, 0.5, 0.2358], ["N", 0.0, 0.8333, 0.2358], ["N", 1.0, 0.3333, 0.2358], ["H", 0.3333, 1.0, 0.2576], ["H", 0.1667, 0.1667, 0.2576], ["H", 0.3333, 0.5, 0.2576], ["H", 0.5, 0.8333, 0.2576], ["H", 0.6667, 0.6667, 0.2576], ["H", 0.6667, 0.1667, 0.2576], ["H", 0.8333, 0.5, 0.2576], ["H", 0.0, 0.8333, 0.2576], ["H", 1.0, 0.3333, 0.2576], ["O", 0.6934, 0.6942, 0.7332], ["O", 0.2505, 0.1568, 0.8407], ["La", 0.7279, 0.7309, 0.6844], ["O", 0.8594, 0.5856, 0.8998], ["La", 0.0703, 0.0014, 0.7228], ["O", 0.7174, 0.4071, 0.8496], ["O", 0.2233, 0.8255, 0.9611], ["O", 0.3595, 0.6746, 0.6385], ["O", 0.1874, 0.3475, 0.8063], ["O", 0.3052, 0.1288, 0.743], ["O", 0.2088, 0.7375, 0.8665], ["La", 0.0414, 0.6257, 0.7085], ["O", 0.519, 0.5522, 0.831], ["O", 0.983, 0.3579, 0.8716], ["La", 0.5591, 0.8379, 0.8284], ["La", 0.9852, 0.569, 0.8602], ["O", 0.0329, 0.0098, 0.7772], ["La", 0.9571, 0.7711, 0.7947], ["O", 0.4617, 0.4564, 0.6398], ["La", 0.5303, 0.094, 0.7892], ["O", 0.1551, 0.3576, 0.6396], ["O", 0.4208, 0.849, 0.9152], ["Ga", 0.7355, 0.4084, 0.8096], ["O", 0.9956, 0.3773, 0.6909], ["O", 0.5132, 0.0208, 0.8391], ["O", 0.6891, 0.8699, 0.6411], ["Ga", 0.853, 0.0211, 0.655], ["O", 0.0767, 0.7995, 0.747], ["O", 0.7665, 0.2566, 0.8039], ["Ga", 0.0343, 0.015, 0.9226], ["O", 0.2593, 0.6788, 0.6967], ["Ga", 0.4408, 0.097, 0.7278], ["La", 0.7384, 0.1967, 0.859], ["Ga", 0.8145, 0.5053, 0.6526], ["O", 0.7904, 0.5104, 0.6911], ["O", 0.7294, 0.2222, 0.9093], ["La", 0.2626, 0.1801, 0.7899], ["La", 0.4713, 0.3469, 0.8567], ["O", 0.0885, 0.1899, 0.9093], ["La", 0.6913, 0.4058, 0.9269], ["O", 0.1491, 0.9482, 0.906], ["La", 0.333, 0.3596, 0.9308], ["O", 0.6135, 0.9305, 0.7799], ["O", 0.5079, 0.2851, 0.8058], ["La", 0.6737, 0.9772, 0.9288], ["O", 0.8011, 0.64, 0.9604], ["O", 0.9912, 0.7922, 0.8443], ["O", 0.7529, 0.795, 0.8079], ["Ga", 0.3463, 0.5158, 0.8112], ["O", 0.8621, 0.01, 0.6937], ["O", 0.941, 0.4866, 0.9599], ["O", 0.4036, 0.9294, 0.7455], ["La", 0.2371, 0.9365, 0.8521], ["La", 0.345, 0.6478, 0.8824], ["Ga", 0.2957, 0.7239, 0.9421], ["O", 0.3489, 0.1863, 0.9599], ["O", 0.4741, 0.0494, 0.6357], ["La", 0.8533, 0.0515, 0.7905], ["O", 0.855, 0.8994, 0.909], ["O", 0.161, 0.3416, 0.9606], ["O", 0.2195, 0.0823, 0.6806], ["La", 0.6506, 0.4639, 0.7336], ["O", 0.5332, 0.0285, 0.9609], ["O", 0.8513, 0.0816, 0.8399], ["La", 0.4567, 0.2486, 0.6648], ["O", 0.521, 0.4827, 0.9634], ["La", 0.7678, 0.7404, 0.8752], ["O", 0.8214, 0.663, 0.6388], ["La", 0.3383, 0.515, 0.6734], ["O", 0.9705, 0.493, 0.6383], ["O", 0.4828, 0.4206, 0.6988], ["O", 0.4759, 0.266, 0.9036], ["La", 0.0909, 0.2295, 0.8598], ["Ga", 0.236, 0.8222, 0.7651], ["La", 0.8089, 0.2265, 0.7183], ["O", 0.4578, 0.5733, 0.7775], ["O", 0.7255, 0.5393, 0.785], ["Ga", 0.6217, 0.6159, 0.7968], ["O", 0.3674, 0.6409, 0.9628], ["Ga", 0.0947, 0.927, 0.6599], ["O", 0.6706, 0.3454, 0.638], ["La", 0.4798, 0.7457, 0.7416], ["O", 0.9933, 0.993, 0.6383], ["O", 0.9867, 0.8169, 0.6903], ["La", 0.0122, 0.7283, 0.9354], ["La", 0.3796, 0.0436, 0.9294], ["O", 0.5265, 0.7438, 0.694], ["O", 0.6103, 0.2261, 0.7454], ["O", 0.6043, 0.5793, 0.9107], ["La", 0.4202, 0.8693, 0.6675], ["O", 0.9008, 0.4498, 0.7416], ["O", 0.5982, 0.809, 0.8743], ["La", 0.0266, 0.4376, 0.7788], ["O", 0.936, 0.2142, 0.7545], ["O", 0.668, 0.8148, 0.9614], ["Ga", 0.6468, 0.6536, 0.9472], ["O", 0.3102, 0.4122, 0.8786], ["O", 0.2264, 0.6507, 0.7633], ["Ga", 0.9962, 0.3503, 0.6532], ["O", 0.3316, 0.65, 0.8298], ["O", 0.8557, 0.1769, 0.6391], ["O", 0.1573, 0.5936, 0.9181], ["O", 0.944, 0.5472, 0.8096], ["O", 0.5147, 0.1024, 0.6932], ["O", 0.1737, 0.8434, 0.64], ["La", 0.9917, 0.344, 0.93], ["O", 0.0304, 0.9566, 0.9595], ["O", 0.2472, 0.9267, 0.7982], ["O", 0.8423, 0.1487, 0.959]]}, "structure_after_r2scan": {"lattice_angstrom": [[9.567, 5.524, 0.0], [-9.567, 5.524, 0.0], [0.0, 0.0, 46.779]], "sites_fractional": [["Ga", 0.9985, 0.5054, 0.5984], ["Ga", 0.1664, 0.8341, 0.6008], ["Ga", 0.9997, 0.9996, 0.5986], ["Ga", 0.1688, 0.3419, 0.601], ["Ga", 0.3363, 0.67, 0.6009], ["Ga", 0.3332, 0.1664, 0.5914], ["Ga", 0.4956, 0.4993, 0.6021], ["Ga", 0.6663, 0.8392, 0.6019], ["Ga", 0.4992, 0.0095, 0.5998], ["Ga", 0.668, 0.3342, 0.5985], ["Ga", 0.8293, 0.6701, 0.6001], ["Ga", 0.8348, 0.1706, 0.5991], ["N", 0.1684, 0.6696, 0.5866], ["N", 0.3283, 0.9981, 0.584], ["N", 0.1665, 0.1718, 0.5867], ["N", 0.3336, 0.5029, 0.586], ["N", 0.5016, 0.841, 0.5869], ["N", 0.5005, 0.3351, 0.5855], ["N", 0.6611, 0.6691, 0.5874], ["N", 0.8348, 0.0035, 0.5861], ["N", 0.6701, 0.1699, 0.5854], ["N", 0.8321, 0.5047, 0.5852], ["N", 0.9995, 0.8337, 0.586], ["N", 0.0008, 0.3377, 0.586], ["Ga", 0.1676, 0.6672, 0.5448], ["Ga", 0.3326, 0.9974, 0.543], ["Ga", 0.1646, 0.1678, 0.5438], ["Ga", 0.3337, 0.5008, 0.5448], ["Ga", 0.5006, 0.8341, 0.5452], ["Ga", 0.5022, 0.3361, 0.5435], ["Ga", 0.6656, 0.6673, 0.5453], ["Ga", 0.8323, 0.9998, 0.5445], ["Ga", 0.6672, 0.1667, 0.5441], ["Ga", 0.8336, 0.5012, 0.5441], ["Ga", 0.0, 0.8325, 0.5445], ["Ga", 0.0001, 0.334, 0.5444], ["N", 0.0, 0.5, 0.5306], ["N", 0.1667, 0.8333, 0.5306], ["N", 0.0, 0.0, 0.5306], ["N", 0.1667, 0.3333, 0.5306], ["N", 0.3333, 0.6667, 0.5306], ["N", 0.3333, 0.1667, 0.5306], ["N", 0.5, 0.5, 0.5306], ["N", 0.6667, 0.8333, 0.5306], ["N", 0.5, 0.0, 0.5306], ["N", 0.6667, 0.3333, 0.5306], ["N", 0.8333, 0.6667, 0.5306], ["N", 0.8333, 0.1667, 0.5306], ["Ga", 0.0, 0.5, 0.4887], ["Ga", 0.1667, 0.8333, 0.4887], ["Ga", 0.0, 0.0, 0.4887], ["Ga", 0.1667, 0.3333, 0.4887], ["Ga", 0.3333, 0.6667, 0.4887], ["Ga", 0.3333, 0.1667, 0.4887], ["Ga", 0.5, 0.5, 0.4887], ["Ga", 0.6667, 0.8333, 0.4887], ["Ga", 0.5, 0.0, 0.4887], ["Ga", 0.6667, 0.3333, 0.4887], ["Ga", 0.8333, 0.6667, 0.4887], ["Ga", 0.8333, 0.1667, 0.4887], ["N", 0.1667, 0.6667, 0.4751], ["N", 0.3333, 1.0, 0.4751], ["N", 0.1667, 0.1667, 0.4751], ["N", 0.3333, 0.5, 0.4751], ["N", 0.5, 0.8333, 0.4751], ["N", 0.5, 0.3333, 0.4751], ["N", 0.6667, 0.6667, 0.4751], ["N", 0.8333, 1.0, 0.4751], ["N", 0.6667, 0.1667, 0.4751], ["N", 0.8333, 0.5, 0.4751], ["N", 0.0, 0.8333, 0.4751], ["N", 1.0, 0.3333, 0.4751], ["Ga", 0.1667, 0.6667, 0.4332], ["Ga", 0.3333, 1.0, 0.4332], ["Ga", 0.1667, 0.1667, 0.4332], ["Ga", 0.3333, 0.5, 0.4332], ["Ga", 0.5, 0.8333, 0.4332], ["Ga", 0.5, 0.3333, 0.4332], ["Ga", 0.6667, 0.6667, 0.4332], ["Ga", 0.8333, 1.0, 0.4332], ["Ga", 0.6667, 0.1667, 0.4332], ["Ga", 0.8333, 0.5, 0.4332], ["Ga", 0.0, 0.8333, 0.4332], ["Ga", 1.0, 0.3333, 0.4332], ["N", 0.0, 0.5, 0.4195], ["N", 0.1667, 0.8333, 0.4195], ["N", 0.0, 0.0, 0.4195], ["N", 0.1667, 0.3333, 0.4195], ["N", 0.3333, 0.6667, 0.4195], ["N", 0.3333, 0.1667, 0.4195], ["N", 0.5, 0.5, 0.4195], ["N", 0.6667, 0.8333, 0.4195], ["N", 0.5, 0.0, 0.4195], ["N", 0.6667, 0.3333, 0.4195], ["N", 0.8333, 0.6667, 0.4195], ["N", 0.8333, 0.1667, 0.4195], ["Ga", 0.0, 0.5, 0.3777], ["Ga", 0.1667, 0.8333, 0.3777], ["Ga", 0.0, 0.0, 0.3777], ["Ga", 0.1667, 0.3333, 0.3777], ["Ga", 0.3333, 0.6667, 0.3777], ["Ga", 0.3333, 0.1667, 0.3777], ["Ga", 0.5, 0.5, 0.3777], ["Ga", 0.6667, 0.8333, 0.3777], ["Ga", 0.5, 0.0, 0.3777], ["Ga", 0.6667, 0.3333, 0.3777], ["Ga", 0.8333, 0.6667, 0.3777], ["Ga", 0.8333, 0.1667, 0.3777], ["N", 0.1667, 0.6667, 0.364], ["N", 0.3333, 1.0, 0.364], ["N", 0.1667, 0.1667, 0.364], ["N", 0.3333, 0.5, 0.364], ["N", 0.5, 0.8333, 0.364], ["N", 0.5, 0.3333, 0.364], ["N", 0.6667, 0.6667, 0.364], ["N", 0.8333, 1.0, 0.364], ["N", 0.6667, 0.1667, 0.364], ["N", 0.8333, 0.5, 0.364], ["N", 0.0, 0.8333, 0.364], ["N", 1.0, 0.3333, 0.364], ["H", 0.3333, 1.0, 0.3422], ["H", 0.1667, 0.1667, 0.3422], ["H", 0.3333, 0.5, 0.3422], ["H", 0.5, 0.8333, 0.3422], ["H", 0.6667, 0.6667, 0.3422], ["H", 0.6667, 0.1667, 0.3422], ["H", 0.8333, 0.5, 0.3422], ["H", 0.0, 0.8333, 0.3422], ["H", 1.0, 0.3333, 0.3422], ["Ga", 0.9916, 0.4953, 0.9982], ["Ga", 0.1751, 0.8304, 0.0007], ["Ga", 0.0021, 0.9941, 0.9969], ["Ga", 0.1631, 0.3322, 0.9997], ["Ga", 0.3382, 0.6587, 0.0014], ["Ga", 0.3302, 0.1654, 0.999], ["Ga", 0.5001, 0.4952, 0.0017], ["Ga", 0.6658, 0.8321, 0.0008], ["Ga", 0.5025, 0.0018, 0.9995], ["Ga", 0.667, 0.3295, 0.0084], ["Ga", 0.8289, 0.6634, 0.9996], ["Ga", 0.8366, 0.1627, 0.9982], ["N", 0.1658, 0.6582, 0.013], ["N", 0.3352, 0.0015, 0.0136], ["N", 0.1632, 0.1633, 0.0129], ["N", 0.3337, 0.4918, 0.0151], ["N", 0.5005, 0.8345, 0.0141], ["N", 0.4985, 0.3277, 0.0148], ["N", 0.6657, 0.6652, 0.0144], ["N", 0.8371, 0.9966, 0.0129], ["N", 0.6715, 0.1646, 0.0144], ["N", 0.8309, 0.5006, 0.0149], ["N", 0.0024, 0.8266, 0.0124], ["N", 0.9964, 0.3327, 0.0134], ["Ga", 0.1662, 0.665, 0.0549], ["Ga", 0.3337, 0.0007, 0.0552], ["Ga", 0.1654, 0.166, 0.0546], ["Ga", 0.3327, 0.4985, 0.056], ["Ga", 0.5002, 0.8337, 0.0555], ["Ga", 0.4977, 0.3324, 0.0565], ["Ga", 0.6669, 0.667, 0.0557], ["Ga", 0.8348, 0.9999, 0.0546], ["Ga", 0.6677, 0.1641, 0.0562], ["Ga", 0.8354, 0.5024, 0.0564], ["Ga", 0.0005, 0.8332, 0.0546], ["Ga", 0.9994, 0.3334, 0.0548], ["N", 0.0, 0.5, 0.0692], ["N", 0.1667, 0.8333, 0.0692], ["N", 0.0, 0.0, 0.0692], ["N", 0.1667, 0.3333, 0.0692], ["N", 0.3333, 0.6667, 0.0692], ["N", 0.3333, 0.1667, 0.0692], ["N", 0.5, 0.5, 0.0692], ["N", 0.6667, 0.8333, 0.0692], ["N", 0.5, 0.0, 0.0692], ["N", 0.6667, 0.3333, 0.0692], ["N", 0.8333, 0.6667, 0.0692], ["N", 0.8333, 0.1667, 0.0692], ["Ga", 0.0, 0.5, 0.111], ["Ga", 0.1667, 0.8333, 0.111], ["Ga", 0.0, 0.0, 0.111], ["Ga", 0.1667, 0.3333, 0.111], ["Ga", 0.3333, 0.6667, 0.111], ["Ga", 0.3333, 0.1667, 0.111], ["Ga", 0.5, 0.5, 0.111], ["Ga", 0.6667, 0.8333, 0.111], ["Ga", 0.5, 0.0, 0.111], ["Ga", 0.6667, 0.3333, 0.111], ["Ga", 0.8333, 0.6667, 0.111], ["Ga", 0.8333, 0.1667, 0.111], ["N", 0.1667, 0.6667, 0.1247], ["N", 0.3333, 1.0, 0.1247], ["N", 0.1667, 0.1667, 0.1247], ["N", 0.3333, 0.5, 0.1247], ["N", 0.5, 0.8333, 0.1247], ["N", 0.5, 0.3333, 0.1247], ["N", 0.6667, 0.6667, 0.1247], ["N", 0.8333, 1.0, 0.1247], ["N", 0.6667, 0.1667, 0.1247], ["N", 0.8333, 0.5, 0.1247], ["N", 0.0, 0.8333, 0.1247], ["N", 1.0, 0.3333, 0.1247], ["Ga", 0.1667, 0.6667, 0.1666], ["Ga", 0.3333, 1.0, 0.1666], ["Ga", 0.1667, 0.1667, 0.1666], ["Ga", 0.3333, 0.5, 0.1666], ["Ga", 0.5, 0.8333, 0.1666], ["Ga", 0.5, 0.3333, 0.1666], ["Ga", 0.6667, 0.6667, 0.1666], ["Ga", 0.8333, 1.0, 0.1666], ["Ga", 0.6667, 0.1667, 0.1666], ["Ga", 0.8333, 0.5, 0.1666], ["Ga", 0.0, 0.8333, 0.1666], ["Ga", 1.0, 0.3333, 0.1666], ["N", 0.0, 0.5, 0.1802], ["N", 0.1667, 0.8333, 0.1802], ["N", 0.0, 0.0, 0.1802], ["N", 0.1667, 0.3333, 0.1802], ["N", 0.3333, 0.6667, 0.1802], ["N", 0.3333, 0.1667, 0.1802], ["N", 0.5, 0.5, 0.1802], ["N", 0.6667, 0.8333, 0.1802], ["N", 0.5, 0.0, 0.1802], ["N", 0.6667, 0.3333, 0.1802], ["N", 0.8333, 0.6667, 0.1802], ["N", 0.8333, 0.1667, 0.1802], ["Ga", 0.0, 0.5, 0.2221], ["Ga", 0.1667, 0.8333, 0.2221], ["Ga", 0.0, 0.0, 0.2221], ["Ga", 0.1667, 0.3333, 0.2221], ["Ga", 0.3333, 0.6667, 0.2221], ["Ga", 0.3333, 0.1667, 0.2221], ["Ga", 0.5, 0.5, 0.2221], ["Ga", 0.6667, 0.8333, 0.2221], ["Ga", 0.5, 0.0, 0.2221], ["Ga", 0.6667, 0.3333, 0.2221], ["Ga", 0.8333, 0.6667, 0.2221], ["Ga", 0.8333, 0.1667, 0.2221], ["N", 0.1667, 0.6667, 0.2358], ["N", 0.3333, 1.0, 0.2358], ["N", 0.1667, 0.1667, 0.2358], ["N", 0.3333, 0.5, 0.2358], ["N", 0.5, 0.8333, 0.2358], ["N", 0.5, 0.3333, 0.2358], ["N", 0.6667, 0.6667, 0.2358], ["N", 0.8333, 1.0, 0.2358], ["N", 0.6667, 0.1667, 0.2358], ["N", 0.8333, 0.5, 0.2358], ["N", 0.0, 0.8333, 0.2358], ["N", 1.0, 0.3333, 0.2358], ["H", 0.3333, 1.0, 0.2576], ["H", 0.1667, 0.1667, 0.2576], ["H", 0.3333, 0.5, 0.2576], ["H", 0.5, 0.8333, 0.2576], ["H", 0.6667, 0.6667, 0.2576], ["H", 0.6667, 0.1667, 0.2576], ["H", 0.8333, 0.5, 0.2576], ["H", 0.0, 0.8333, 0.2576], ["H", 1.0, 0.3333, 0.2576], ["O", 0.7585, 0.7144, 0.7316], ["O", 0.2335, 0.1657, 0.8414], ["La", 0.7288, 0.7329, 0.6842], ["O", 0.8564, 0.5913, 0.8992], ["La", 0.0489, 0.9924, 0.723], ["O", 0.6998, 0.4159, 0.8507], ["O", 0.2184, 0.8279, 0.9614], ["O", 0.3563, 0.6783, 0.6394], ["O", 0.1635, 0.3511, 0.8056], ["O", 0.2901, 0.137, 0.7435], ["O", 0.1866, 0.7493, 0.8716], ["La", 0.0386, 0.6343, 0.7094], ["O", 0.4862, 0.5544, 0.8308], ["O", 0.9682, 0.3666, 0.8726], ["La", 0.5287, 0.8376, 0.8276], ["La", 0.9719, 0.5756, 0.858], ["O", 0.0115, 0.014, 0.7764], ["La", 0.9291, 0.7728, 0.7931], ["O", 0.4614, 0.4572, 0.6397], ["La", 0.5129, 0.1015, 0.7892], ["O", 0.1583, 0.3602, 0.64], ["O", 0.4173, 0.853, 0.9164], ["Ga", 0.7086, 0.4113, 0.8105], ["O", 0.0052, 0.3845, 0.6919], ["O", 0.494, 0.0259, 0.8395], ["O", 0.6905, 0.8727, 0.6409], ["Ga", 0.8564, 0.0217, 0.6546], ["O", 0.0607, 0.8034, 0.7476], ["O", 0.7478, 0.264, 0.805], ["Ga", 0.0248, 0.022, 0.9229], ["O", 0.266, 0.6952, 0.7011], ["Ga", 0.4248, 0.1064, 0.7277], ["La", 0.7217, 0.1996, 0.8588], ["Ga", 0.8155, 0.5022, 0.6523], ["O", 0.7881, 0.4872, 0.6906], ["O", 0.7131, 0.2184, 0.9096], ["La", 0.2409, 0.1837, 0.79], ["La", 0.4537, 0.354, 0.857], ["O", 0.0792, 0.1973, 0.9099], ["La", 0.684, 0.4132, 0.9248], ["O", 0.1422, 0.9588, 0.9066], ["La", 0.3253, 0.3663, 0.9309], ["O", 0.5906, 0.9348, 0.7802], ["O", 0.4921, 0.2925, 0.8068], ["La", 0.6681, 0.9837, 0.9286], ["O", 0.8031, 0.6484, 0.9596], ["O", 0.9727, 0.7984, 0.8432], ["O", 0.7273, 0.797, 0.8094], ["Ga", 0.3185, 0.5222, 0.8105], ["O", 0.8652, 0.0021, 0.6928], ["O", 0.9347, 0.4872, 0.9605], ["O", 0.382, 0.9385, 0.7462], ["La", 0.2172, 0.9435, 0.8521], ["La", 0.3292, 0.6544, 0.8827], ["Ga", 0.2962, 0.7292, 0.9435], ["O", 0.3426, 0.1891, 0.9602], ["O", 0.4784, 0.0518, 0.6359], ["La", 0.8316, 0.0557, 0.7903], ["O", 0.8468, 0.9109, 0.9081], ["O", 0.1554, 0.3475, 0.9613], ["O", 0.2279, 0.0872, 0.6808], ["La", 0.6586, 0.4768, 0.7349], ["O", 0.5266, 0.0353, 0.9615], ["O", 0.8433, 0.0951, 0.8397], ["La", 0.464, 0.2594, 0.6659], ["O", 0.5227, 0.4874, 0.9628], ["La", 0.7572, 0.7545, 0.8733], ["O", 0.8206, 0.6599, 0.6391], ["La", 0.3438, 0.5196, 0.6742], ["O", 0.972, 0.4919, 0.6382], ["O", 0.4917, 0.4385, 0.6985], ["O", 0.4637, 0.2716, 0.9035], ["La", 0.0761, 0.2392, 0.8601], ["Ga", 0.2171, 0.8318, 0.7666], ["La", 0.7961, 0.2462, 0.717], ["O", 0.4366, 0.5887, 0.7773], ["O", 0.6987, 0.5441, 0.7862], ["Ga", 0.5946, 0.6198, 0.7977], ["O", 0.3707, 0.6468, 0.9637], ["Ga", 0.1038, 0.9341, 0.6599], ["O", 0.6698, 0.3446, 0.6372], ["La", 0.4369, 0.7512, 0.741], ["O", 0.9982, 0.9958, 0.6382], ["O", 0.9935, 0.8152, 0.6887], ["La", 0.0138, 0.7347, 0.9329], ["La", 0.375, 0.0504, 0.929], ["O", 0.5247, 0.7415, 0.6956], ["O", 0.5942, 0.2341, 0.7456], ["O", 0.6015, 0.5905, 0.91], ["La", 0.4208, 0.8753, 0.6678], ["O", 0.8841, 0.4613, 0.742], ["O", 0.5855, 0.8173, 0.8727], ["La", 0.0025, 0.4392, 0.7797], ["O", 0.9059, 0.2205, 0.7546], ["O", 0.6665, 0.8208, 0.9614], ["Ga", 0.6469, 0.661, 0.9465], ["O", 0.2976, 0.4226, 0.8806], ["O", 0.2045, 0.6582, 0.7645], ["Ga", 0.0007, 0.3531, 0.6542], ["O", 0.2938, 0.6487, 0.8301], ["O", 0.8594, 0.1795, 0.6397], ["O", 0.1586, 0.5929, 0.9207], ["O", 0.9184, 0.5519, 0.8085], ["O", 0.511, 0.1048, 0.6946], ["O", 0.18, 0.8479, 0.6397], ["La", 0.9833, 0.3474, 0.9298], ["O", 0.0216, 0.96, 0.9593], ["O", 0.2317, 0.9382, 0.7989], ["O", 0.8373, 0.1511, 0.9595]]}, "definitions": "The barrier for holes is the channel's valence edge less the insulator's, and that for electrons is the insulator's conduction edge less the channel's. By our own rule, the glass's valence edge passes over one filled level for every 20 anions, which in oxides usually puts it 0.2 to 0.7 eV under the highest, and with nitrogen can put it further. Its conduction edge passes over up to as many empty levels that are spread over fewer than ten atoms.", "run_times": ["r²SCAN and HSE06 on the channel's crystal (4 atoms): 11 s on 16 vCPUs (Intel Xeon).", "melt, quench and vibrations of the glass with PET-MAD, 6 runs (100 atoms): 1,603 to 2,159 s each on 4 vCPUs (AMD EPYC).", "r²SCAN relaxation of the glass in the DFT code, 6 runs (100 atoms): 119 to 457 s each on 16 vCPUs (AMD EPYC, Intel Xeon).", "levels of the glass in the DFT code, once with HSE06 and twice with dielectric-dependent PBE0, 6 runs (100 atoms): 349 to 1,596 s each on 16 vCPUs (AMD EPYC, Intel Xeon).", "melt and quench of the insulator on the channel with PET-MAD, 10 runs (277 atoms): 1,409 to 2,857 s each on 16 vCPUs (AMD EPYC).", "r²SCAN relaxation of the stack in the DFT code, 10 runs (367 atoms): 384 to 1,024 s each on 16 vCPUs (AMD EPYC, Intel Xeon)."]}